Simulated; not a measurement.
{"formula": "Sc3Ni8Rh", "space_group": "R3m", "property": "plasma frequency and Fermi velocity", "method": {"name": "r²SCAN", "program": "The DFT code and BoltzTraP2 26.3.1", "known_error": "In our tests on 28 metals, its plasma frequencies missed the measured ones by 13% in the median and were mostly too high, most of all in the magnets Fe and FeSn, at 1.7 and 2.6 times the measured."}, "notes": ["BoltzTraP2 interpolated the bands from 396 irreducible k-points. The sums over the Fermi surface are at 300 K, without spin–orbit coupling. The plasma frequency is Drude's, unscreened. All electrons are taken to have one mean free path λ, which isn't calculated. Correlations that make electrons heavier are left out.", "These are the figures of the magnetic order that is given, and can change much with that order."], "caution": "The crystal's structure or ground state is in some doubt; see the notes after the results.", "structure": {"cell": {"a": 4.786, "c": 23.528}, "sites": [["Sc", "3a", 0, 0, 0], ["Sc", "3a", 0, 0, 0.1312], ["Sc", "3a", 0, 0, 0.5183], ["Ni", "3a", 0, 0, 0.3198], ["Ni", "3a", 0, 0, 0.8198], ["Ni", "9b", 0.1667, 0.8333, 0.403], ["Ni", "9b", 0.1687, 0.8313, 0.9031], ["Rh", "3a", 0, 0, 0.637]], "relaxed_in": "r²SCAN", "starting_structure": "a calculated one from the Alexandria database"}, "values": {"plasma_frequency_eV": 2.25, "rms_fermi_velocity_1e5_m_per_s": 1.81, "resistivity_times_mean_free_path_1e-16_ohm_m2": 20.6, "lowest_plasma_frequency_eV": 2.07, "highest_plasma_frequency_eV": 2.34, "resistivity_times_mean_free_path_along_best_axis_1e-16_ohm_m2": 18.8, "resistivity_times_mean_free_path_along_worst_axis_1e-16_ohm_m2": 25.3, "spin_polarisation_of_current_percent": 22}, "ground_state": {"method": "r²SCAN", "program": "dft", "energy_above_hull_meV_per_atom": 34, "magnetic_order": "ferromagnetic"}, "notes_on_the_results": {"notes": ["The plasma frequency is 2.34 eV in the ab plane and 2.07 along c, with a root mean square of 2.25.", "The resistivity times λ is 18.8 × 10⁻¹⁶ Ω m² in the ab plane and 25.3 along c, with a harmonic mean of 20.6.", "The mean plasma frequency is 1.76 eV for the majority spin and 1.41 eV for the minority spin, which add in squares. In these sums the two spins have 0.22 and 0.55 states per eV and atom, with root-mean-square velocities of 2.63 and 1.34 × 10⁵ m/s. With one relaxation time, the current's spin polarisation is 22%, in favour of the majority spin.", "The remaining notes are on the crystal's structure and ground state.", "DFT often gives a metal weak moments that the real one lacks, so this one's may not be real.", "The ground state leaves out spin–orbit coupling, which is strong on Rh, and can change or remove the moments, and with them the order and any gap."]}, "run_times": {"this_property": ["r²SCAN single point with band energies, 5 runs (12 atoms, 784 k-points, spin-polarised): from 37 s (bands at 58 k-points) to 76 s (bands at 396 k-points) on 16 vCPUs (AMD EPYC), summing to 5.1 min.", "BoltzTraP2, band interpolation and Boltzmann transport, 3 runs (12 atoms, 18 bands): from 6 s (58 irreducible k-points) to 7 s (396 irreducible k-points) on 4 vCPUs (AMD EPYC), summing to 19 s.", "Together these used 83 vCPU-minutes."]}}